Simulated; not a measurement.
{"formula": "BiS2", "space_group": "C2/m", "property": "shifts of the vibrations at Γ with pressure", "method": {"name": "harmonic modes at Γ, from force constants by displacements in r²SCAN+rVV10, in cells with 2% less and more volume, with the shape and atoms relaxed", "program": "The DFT code, with our own scripts for the modes and their slopes", "known_error": "In our tests on 14 insulators without moments, half of 62 measured slopes, all under 10 cm⁻¹ per GPa, were met within 0.4, and nine in ten within 1.1."}, "notes": ["A Grüneisen parameter is −d ln ν/d ln V, and a slope is that times the frequency over the bulk modulus, both at zero pressure and 0 K.", "Under 50 cm⁻¹ neither a Grüneisen parameter nor a slope counts as a value, since a small error in the forces can change them much.", "In our tests, two codes' Grüneisen parameters differed by up to 0.15 for lines above 170 cm⁻¹, and mostly by up to 0.4 for those from 90 to 150, and none under 90 was compared. For a line near 90 cm⁻¹ that pressure softens fast, they were −5.9 and −4.4.", "Polar modes are taken at their transverse frequencies.", "The cell's angles change too, so the axes' changes needn't add up to the volume's.", "The vibrations are calculated without spin–orbit coupling, which can shift them with such heavy atoms.", "The remaining notes are on the crystal's structure and ground state.", "Without spin–orbit coupling, the gap in r²SCAN+rVV10 of a compound of Pb, Bi or Po can be far wider than the real one, as it is in PbTe and Bi₂Te₃.", "With spin–orbit coupling a gap in r²SCAN+rVV10 is usually too narrow, so it needn't be nearer the real one than the gap without."], "structure": {"cell": {"a": 15.835, "b": 4.021, "c": 11.403, "beta": 127.46}, "sites": [["Bi", "4i", 0.1053, 0, 0.3844], ["Bi", "4i", 0.203, 0, 0.1047], ["S", "4i", 0.1565, 0, 0.8409], ["S", "4i", 0.2866, 0, 0.6509], ["S", "4i", 0.4229, 0, 0.4653], ["S", "4i", 0.4642, 0, 0.052]], "relaxed_in": "r²SCAN+rVV10", "starting_structure": "a calculated one from the Materials Project"}, "values": {"highest_mode_slope_cm-1_per_GPa": 5.9, "highest_mode_gruneisen_parameter": 0.39, "least_gruneisen_parameter_of_modes_from_50_cm-1": -0.7, "modes": [{"frequency_cm-1": 27, "symmetry": "Au", "allowed_in": "infrared", "gruneisen_parameter": null, "slope_cm-1_per_GPa": null, "kinetic_energy_and_motion": "Bi 90%"}, {"frequency_cm-1": 37, "symmetry": "Bg", "allowed_in": "Raman", "gruneisen_parameter": null, "slope_cm-1_per_GPa": null, "kinetic_energy_and_motion": "Bi 94%"}, {"frequency_cm-1": 43, "symmetry": "Bg", "allowed_in": "Raman", "gruneisen_parameter": null, "slope_cm-1_per_GPa": null, "kinetic_energy_and_motion": "Bi 95%"}, {"frequency_cm-1": 46, "symmetry": "Bu", "allowed_in": "infrared", "gruneisen_parameter": null, "slope_cm-1_per_GPa": null, "kinetic_energy_and_motion": "Bi 81%, S 19%"}, {"frequency_cm-1": 52, "symmetry": "Ag", "allowed_in": "Raman", "gruneisen_parameter": -0.3, "slope_cm-1_per_GPa": -0.5, "kinetic_energy_and_motion": "Bi 94%"}, {"frequency_cm-1": 59, "symmetry": "Bu", "allowed_in": "infrared", "gruneisen_parameter": 3.1, "slope_cm-1_per_GPa": 5.5, "kinetic_energy_and_motion": "Bi 85%"}, {"frequency_cm-1": 72, "symmetry": "Ag", "allowed_in": "Raman", "gruneisen_parameter": 2.2, "slope_cm-1_per_GPa": 4.7, "kinetic_energy_and_motion": "Bi 91%"}, {"frequency_cm-1": 75, "symmetry": "Au", "allowed_in": "infrared", "gruneisen_parameter": 2.8, "slope_cm-1_per_GPa": 6.4, "kinetic_energy_and_motion": "S 79%, Bi 21%; shifts S₂ groups"}, {"frequency_cm-1": 92, "symmetry": "Ag", "allowed_in": "Raman", "gruneisen_parameter": -0.7, "slope_cm-1_per_GPa": -1.9, "kinetic_energy_and_motion": "Bi 96%"}, {"frequency_cm-1": 114, "symmetry": "Au", "allowed_in": "infrared", "gruneisen_parameter": 3.1, "slope_cm-1_per_GPa": 10.8, "kinetic_energy_and_motion": "S 88%; stretches Bi–S"}, {"frequency_cm-1": 116, "symmetry": "Bg", "allowed_in": "Raman", "gruneisen_parameter": -0.3, "slope_cm-1_per_GPa": -1.1, "kinetic_energy_and_motion": "S 95%; turns S₂ groups"}, {"frequency_cm-1": 119, "symmetry": "Bu", "allowed_in": "infrared", "gruneisen_parameter": 0.7, "slope_cm-1_per_GPa": 2.4, "kinetic_energy_and_motion": "S 88%; shifts S₂ groups"}, {"frequency_cm-1": 119, "symmetry": "Ag", "allowed_in": "Raman", "gruneisen_parameter": 0.8, "slope_cm-1_per_GPa": 3.0, "kinetic_energy_and_motion": "Bi 96%"}, {"frequency_cm-1": 126, "symmetry": "Bu", "allowed_in": "infrared", "gruneisen_parameter": 1.4, "slope_cm-1_per_GPa": 5.3, "kinetic_energy_and_motion": "S 88%; shifts S₂ groups"}, {"frequency_cm-1": 160, "symmetry": "Bu", "allowed_in": "infrared", "gruneisen_parameter": -0.1, "slope_cm-1_per_GPa": -0.3, "kinetic_energy_and_motion": "S 87%; shifts S₂ groups"}, {"frequency_cm-1": 171, "symmetry": "Bg", "allowed_in": "Raman", "gruneisen_parameter": 1.77, "slope_cm-1_per_GPa": 9.2, "kinetic_energy_and_motion": "S 95%; turns S₂ groups"}, {"frequency_cm-1": 181, "symmetry": "Bu", "allowed_in": "infrared", "gruneisen_parameter": 0.02, "slope_cm-1_per_GPa": 0.1, "kinetic_energy_and_motion": "S 80%, Bi 20%; stretches Bi–S"}, {"frequency_cm-1": 191, "symmetry": "Au", "allowed_in": "infrared", "gruneisen_parameter": 0.76, "slope_cm-1_per_GPa": 4.4, "kinetic_energy_and_motion": "S 99%; stretches Bi–S"}, {"frequency_cm-1": 196, "symmetry": "Au", "allowed_in": "infrared", "gruneisen_parameter": 0.69, "slope_cm-1_per_GPa": 4.1, "kinetic_energy_and_motion": "S 100%; stretches Bi–S"}, {"frequency_cm-1": 215, "symmetry": "Ag", "allowed_in": "Raman", "gruneisen_parameter": 0.65, "slope_cm-1_per_GPa": 4.3, "kinetic_energy_and_motion": "S 94%; stretches Bi–S"}, {"frequency_cm-1": 219, "symmetry": "Bu", "allowed_in": "infrared", "gruneisen_parameter": 0.31, "slope_cm-1_per_GPa": 2.1, "kinetic_energy_and_motion": "S 99%; stretches Bi–S"}, {"frequency_cm-1": 219, "symmetry": "Ag", "allowed_in": "Raman", "gruneisen_parameter": 1.03, "slope_cm-1_per_GPa": 6.8, "kinetic_energy_and_motion": "S 92%; stretches Bi–S"}, {"frequency_cm-1": 225, "symmetry": "Bg", "allowed_in": "Raman", "gruneisen_parameter": 0.25, "slope_cm-1_per_GPa": 1.7, "kinetic_energy_and_motion": "S 100%; stretches Bi–S"}, {"frequency_cm-1": 230, "symmetry": "Bg", "allowed_in": "Raman", "gruneisen_parameter": 0.31, "slope_cm-1_per_GPa": 2.2, "kinetic_energy_and_motion": "S 100%; stretches Bi–S"}, {"frequency_cm-1": 233, "symmetry": "Bu", "allowed_in": "infrared", "gruneisen_parameter": 0.59, "slope_cm-1_per_GPa": 4.2, "kinetic_energy_and_motion": "S 94%; stretches Bi–S"}, {"frequency_cm-1": 252, "symmetry": "Ag", "allowed_in": "Raman", "gruneisen_parameter": 0.26, "slope_cm-1_per_GPa": 2.0, "kinetic_energy_and_motion": "S 98%; turns S₂ groups"}, {"frequency_cm-1": 262, "symmetry": "Ag", "allowed_in": "Raman", "gruneisen_parameter": 0.61, "slope_cm-1_per_GPa": 4.8, "kinetic_energy_and_motion": "S 99%; turns S₂ groups"}, {"frequency_cm-1": 273, "symmetry": "Bu", "allowed_in": "infrared", "gruneisen_parameter": 0.16, "slope_cm-1_per_GPa": 1.4, "kinetic_energy_and_motion": "S 94%; stretches Bi–S"}, {"frequency_cm-1": 278, "symmetry": "Ag", "allowed_in": "Raman", "gruneisen_parameter": -0.14, "slope_cm-1_per_GPa": -1.2, "kinetic_energy_and_motion": "S 96%; stretches Bi–S"}, {"frequency_cm-1": 294, "symmetry": "Bu", "allowed_in": "infrared", "gruneisen_parameter": 0.06, "slope_cm-1_per_GPa": 0.5, "kinetic_energy_and_motion": "S 91%; stretches Bi–S"}, {"frequency_cm-1": 296, "symmetry": "Ag", "allowed_in": "Raman", "gruneisen_parameter": 0.1, "slope_cm-1_per_GPa": 0.9, "kinetic_energy_and_motion": "S 97%; stretches Bi–S"}, {"frequency_cm-1": 478, "symmetry": "Ag", "allowed_in": "Raman", "gruneisen_parameter": 0.12, "slope_cm-1_per_GPa": 1.7, "kinetic_energy_and_motion": "S 100%; stretches S–S"}, {"frequency_cm-1": 494, "symmetry": "Ag", "allowed_in": "Raman", "gruneisen_parameter": 0.39, "slope_cm-1_per_GPa": 5.9, "kinetic_energy_and_motion": "S 100%; stretches S–S"}], "bulk_modulus_GPa": 33, "percent_change_of_axes_for_1_percent_of_volume": {"a": 0.1, "b": 0.22, "c": 0.53}}, "measured": ["Measured: bulk modulus 35.5 GPa (monoclinic high-pressure phase, powder XRD in diamond anvil cell)."], "ground_state": {"method": "r²SCAN+rVV10", "program": "dft", "energy_above_hull_meV_per_atom": 11, "magnetic_order": "none"}, "notes_on_the_results": {"notes": ["A separate calculation of its harmonic spectrum, by frozen waves, found no imaginary mode at its own wavevectors."]}, "run_times": {"this_property": ["r²SCAN+rVV10 relaxation in a fixed cell, 7 runs (12 atoms, 135 k-points): from 8 s (1 step) to 26 s (7 steps) on 16 vCPUs (AMD EPYC), summing to 2.2 min.", "r²SCAN+rVV10 finite-difference Γ-point phonons with their ground state, 3 runs (12 atoms, 60 k-points): 62 to 84 s each on 16 vCPUs (AMD EPYC), summing to 3.8 min.", "Together these used 97 vCPU-minutes."]}}